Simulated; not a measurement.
{"formula": "LiBaSb", "space_group": "P6_3/mmc", "property": "Bader charges", "method": {"name": "r²SCAN+rVV10, with Bader's analysis of the density", "program": "our DFT code", "known_error": "In our tests on over 100 crystals, our DFT code's and VASP's mean charges of an element differed by 0.01 e in the median, and by about 0.3 e at most, in perchlorates, where our DFT code's match a calculation with all the electrons."}, "notes": ["A Bader charge is not an oxidation state: in a salt it's usually smaller, and in an alloy it also counts how the atoms share the space.", "Our own script averages the atoms' charges, and gives any maximum of the density on a bond between two like atoms of a non-metal or metalloid to those atoms.", "The values leave out spin–orbit coupling.", "The remaining notes are on the crystal's structure and ground state.", "Without spin–orbit coupling, a narrow gap in r²SCAN+rVV10 of a compound of Sb, Te, Hg or Tl can be too wide as well as too narrow.", "With spin–orbit coupling a gap in r²SCAN+rVV10 is usually too narrow, so it needn't be nearer the real one than the gap without."], "values": {"mean_charges_e": {"Li": 0.86, "Ba": 1.29, "Sb": -2.14}, "mean_basin_volumes_Å3": {"Li": 4.4, "Ba": 30.5, "Sb": 60.0}}, "structure": {"cell": {"a": 4.905, "c": 9.107}, "sites": [["Li", "2c", "1/3", "2/3", 0.25], ["Ba", "2a", 0, 0, 0], ["Sb", "2d", "1/3", "2/3", 0.75]], "relaxed_in": "r²SCAN+rVV10", "starting_structure": "a measured one from the Crystallography Open Database"}, "ground_state": {"method": "r²SCAN+rVV10", "program": "our DFT code", "energy_above_hull_meV_per_atom": 0, "magnetic_order": "none"}, "run_times": {"this_property": ["Our DFT code, r²SCAN+rVV10 single point with Bader charges (6 atoms, 256 k-points): 11 s on 4 vCPUs (AMD EPYC)."]}}